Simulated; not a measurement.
{"formula": "La3Au4Ga2", "space_group": "C2/m", "property": "Mössbauer parameters", "of": {"nucleus": "197Au"}, "method": {"name": "r²SCAN", "program": "dft", "known_error": "Those of linear gold(I) were 11 to 38% too small, and those of square-planar gold(III) up to 1.9 mm/s off, most of all where the measured one is near zero."}, "notes": ["Spin–orbit coupling is left out, which can move the gradients at and beside Au. In our tests it moved some heavy elements' by next to nothing, and Bi's in Bi₂Se₃ by over half.", "The line was fitted to shifts from −1.47 to +2.45 mm/s, so one outside that range may be further off."], "structure": {"cell": {"a": 11.171, "b": 4.634, "c": 8.902, "beta": 112.34}, "sites": [["La", "2a", 0, 0, 0], ["La", "4i", 0.3493, 0, 0.3214], ["Au", "4i", 0.0814, 0, 0.401], ["Au", "4i", 0.2853, 0, 0.9343], ["Ga", "4i", 0.3616, 0, 0.6905]], "relaxed_in": "r²SCAN", "starting_structure": "a calculated one from the Alexandria database"}, "values": {"sites": {"Au1": {"isomer_shift_mm_per_s": null, "quadrupole_splitting_mm_per_s": 3.32, "Vzz_1e21_V_per_m2": 29.3, "asymmetry": 0.65, "Vzz_axis": "at 88° to its shortest bond (to Ga)"}, "Au2": {"isomer_shift_mm_per_s": null, "quadrupole_splitting_mm_per_s": 4.74, "Vzz_1e21_V_per_m2": 43.5, "asymmetry": 0.41, "Vzz_axis": "at 86° to its shortest bond (to Ga)"}}}, "ground_state": {"method": "r²SCAN", "program": "dft", "energy_above_hull_meV_per_atom": 17, "magnetic_order": "none"}, "notes_on_the_results": {"notes": ["The parameters are for atoms at rest. Velocities are for the γ ray of 77.3 keV. The splitting has the sign of eQVzz, for the ground level's tabulated quadrupole moment Q of +547 mb (Stone, IAEA, INDC(NDS)-0833, 2021). A site's number counts its element's sites in the structure's order.", "At Au1 the isomer shift comes out as +4.70 mm/s.", "At Au2 the isomer shift comes out as +5.61 mm/s.", "By Löwdin's projections in the DFT code, Au1's d orbitals hold 9.56 electrons, and dxy + dx²−y² − (dxz + dyz)/2 − dz² is −0.03, with z along the axis of Vzz; Au2's d orbitals hold 9.59 electrons, and dxy + dx²−y² − (dxz + dyz)/2 − dz² is −0.03, with z along the axis of Vzz. These counts move charge from anions to cations, so they compare only between sites with like neighbours, and to about 0.03 electron. A positive imbalance makes Vzz more positive, but uneven p orbitals, which aren't counted, often outweigh it.", "The isomer shift is against a source in Pt, from the density at the nucleus by a straight line that is fitted to the measured shifts of 12 sites. It misses those by nearly a fifth of their range, so the shift isn't given as a value."]}, "run_times": {"this_property": ["r²SCAN single point with electric field gradients (9 atoms, 1,920 k-points): 79 s on 16 vCPUs (Intel Xeon).", "r²SCAN single point with electric field gradients on a coarser k-mesh as a check (9 atoms, 972 k-points): 2.4 min on 4 vCPUs (Intel Xeon).", "r²SCAN single point (9 atoms, 480 k-points): 18 s on 16 vCPUs (AMD EPYC).", "Together these used 35 vCPU-minutes."]}}